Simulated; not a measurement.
{"material": "amorphous Al₅₄Hf₃₂Ta₁₄ oxide", "nominal_atomic_percent": {"Al": 19.29, "Hf": 11.43, "O": 64.29, "Ta": 5.0}, "how_its_cells_were_made": "The learned potential PET-MAD-S 1.6 cooled 6 melts of about 99 atoms (starting temperature 4000 to 4400 K) at 89 to 96 K/ps, with its pressure corrected to DFT's, to 45% of their starting temperature, and then to 300 K in a few ps. VASP, in r²SCAN+rVV10 without spin, then relaxed each glass's atoms and volume at 0 K. Springs kept the hot anions from pairing. So fast a quench leaves more disorder than a real glass has, and the composition may really crystallise or unmix.", "cell": "Number 5 of 6. One cell's values scatter about the glass's.", "atoms_in_the_cell": {"Al": 19, "Hf": 11, "O": 63, "Ta": 5}, "structure": {"method": "A learned potential's quench, last relaxed in r²SCAN+rVV10 by our DFT code.", "cubic_cell_side_angstrom": 10.639, "positions_angstrom": {"Al": [[1.64, 8.79, 0.02], [7.8, 5.24, 7.74], [9.71, 4.75, 3.75], [8.84, 3.16, 9.43], [0.75, 1.79, 10.01], [3.3, 0.12, 10.1], [7.16, 5.96, 2.5], [4.2, 7.95, 8.78], [5.66, 7.96, 4.52], [8.21, 7.58, 4.62], [5.43, 10.52, 7.53], [7.21, 8.39, 7.45], [10.15, 7.46, 6.73], [2.46, 6.17, 6.87], [0.72, 5.8, 0.87], [1.8, 0.92, 2.06], [3.98, 2.16, 4.08], [1.6, 4.62, 3.58], [2.56, 7.65, 2.58]], "Hf": [[7.06, 2.36, 3.43], [4.9, 3.4, 6.73], [8.17, 9.26, 1.89], [2.22, 1.11, 6.96], [3.04, 8.84, 5.7], [4.29, 5.3, 4.22], [4.69, 10.24, 2.56], [0.24, 9.7, 4.2], [7.89, 1.4, 6.91], [0.12, 4.07, 7.23], [9.75, 1.93, 1.85]], "O": [[7.2, 8.65, 3.59], [2.08, 1.05, 9.09], [1.93, 10.33, 0.82], [4.7, 9.46, 4.54], [1.98, 4.79, 0.19], [4.83, 3.95, 0.02], [8.0, 1.75, 5.07], [3.1, 0.83, 3.18], [1.4, 10.24, 5.9], [3.97, 8.47, 2.08], [2.63, 6.02, 3.21], [9.66, 8.32, 5.21], [3.76, 10.29, 6.94], [8.71, 3.36, 7.57], [10.62, 3.15, 9.17], [9.57, 0.6, 7.78], [0.28, 5.04, 2.42], [6.33, 10.01, 1.23], [5.89, 1.68, 7.12], [5.8, 6.45, 3.47], [4.09, 7.17, 5.03], [5.62, 8.76, 8.23], [7.54, 10.6, 9.51], [6.36, 2.14, 1.33], [5.37, 3.52, 4.59], [6.9, 4.2, 2.39], [0.41, 0.81, 3.15], [9.98, 0.77, 10.49], [6.93, 7.57, 5.85], [8.45, 5.96, 3.92], [8.57, 8.63, 10.5], [7.94, 4.75, 9.52], [3.49, 4.95, 6.05], [9.13, 3.18, 3.27], [8.2, 7.17, 1.7], [7.04, 2.44, 9.61], [1.17, 7.2, 6.25], [3.28, 7.65, 7.36], [9.1, 8.55, 7.75], [9.98, 6.11, 10.48], [3.2, 8.98, 9.8], [3.65, 3.28, 8.32], [9.41, 5.82, 7.02], [4.85, 0.49, 9.16], [5.48, 1.2, 3.64], [8.28, 0.73, 2.4], [3.51, 2.04, 5.78], [1.87, 8.68, 3.85], [6.31, 4.69, 7.08], [1.11, 2.22, 1.07], [1.51, 7.41, 1.12], [0.42, 9.06, 9.47], [7.45, 6.91, 8.57], [9.98, 9.09, 2.58], [4.28, 0.72, 0.81], [3.02, 3.6, 3.53], [4.13, 6.28, 9.36], [7.08, 10.14, 6.87], [0.4, 4.59, 4.93], [8.78, 3.2, 0.6], [1.71, 5.11, 8.07], [0.83, 2.43, 6.58], [6.66, 5.83, 0.64]], "Ta": [[3.36, 4.64, 9.61], [6.17, 0.81, 10.52], [9.44, 9.96, 9.16], [6.7, 3.85, 0.42], [8.23, 6.71, 10.39]]}}, "density": {"method": "The volume that VASP's r²SCAN+rVV10 gave after the learned potential's quench.", "known_error": "It was 4% from the measured density (root mean square) in 45 oxide glasses and dense films.", "g_per_cm3": 6.05}, "thermal_conductivity": {"method": "Calculated by the harmonic theory of Allen and Feldman, in r²SCAN+rVV10 without spin, by our plane-wave PAW DFT code. That relaxed the cell's atoms again at its volume, to 0.003 eV/Å, and found its force constants by perturbation theory, at 500 eV and Γ. They were interpolated to 4×4×4 wavevectors, with the long-ranged forces of the Born charges. A mode's diffusivity sums its couplings to the others by the heat flux, and we gave that sum's delta function a Gaussian's standard deviation of 1.4 meV, which is four spacings of the lower half of the modes. The modes have Bose–Einstein statistics, and the structure is frozen at every temperature. Anharmonicity, the long free paths of sound waves, any electrons' heat and a film's interfaces are left out.", "known_error": "It usually reads low, and it failed its check on films. For about 55 bulk oxide glasses at room temperature, it gave a median 0.8 of the measured value, and 0.65 to 1.1 for eight in ten. About a quarter of those were measured as diffusivities, which we multiplied by our own heat capacities. For 19 oxide and nitride films the median was 0.8 too, but that range was 0.5 to 1.6, and it predicted the changes between one laboratory's films no better than assuming none. In–Zn and In–Ga–Zn oxides read 0.45 to 0.75, and no oxide of Hf or Zr could be checked. Other temperatures are nearly unchecked, and the cold values can be much lower still, as Si₃N₄'s was at 100 K.", "at_300_k_w_per_m_k": 0.815, "along_x_y_and_z_at_300_k_w_per_m_k": [0.852, 0.86, 0.733], "by_temperature_w_per_m_k": {"100 K": 0.346, "150 K": 0.511, "200 K": 0.642, "250 K": 0.741, "300 K": 0.815, "400 K": 0.912, "500 K": 0.969, "600 K": 1.0}}, "dielectric_response": {"method": "Perturbation theory in r²SCAN+rVV10 by our DFT code, on a shifted 2×2×2 mesh, with the ions' part from the harmonic modes at Γ. One soft mode can dominate that part in a cell.", "known_error": "These weren't themselves checked against measurements. In 356 oxide cells both constants were a median 2% above those of a method in VASP, whose static constant erred by about 25% against measured oxides. That one was 1.6 to 1.8 times too high for five of nine films with much La or Zr, and only 0.4 to 0.6 of the four highest measured constants, those of Nb₂O₅, SrTa₂O₆, LaLuO₃ and a bismuth borate.", "electronic_dielectric_constant": 3.49, "static_dielectric_constant": 12.3, "mean_born_charges_e": {"Al": 2.91, "Hf": 4.79, "O": -2.14, "Ta": 5.43}}, "run_times": ["r²SCAN+rVV10 relaxation, perturbation theory with a field and Allen–Feldman sums in our DFT code (98 atoms): 548 s on 16 vCPUs (AMD EPYC)."]}